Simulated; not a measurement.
{"formula": "As2Te5", "space_group": "C2/m", "property": "Seebeck coefficient against doping and temperature", "of": {"carriers": "electrons"}, "method": {"name": "Boltzmann equation at a constant relaxation time, on r²SCAN's bands with spin–orbit coupling and without rVV10", "program": "The DFT code and BoltzTraP2 26.3.1", "known_error": "In our tests on six undoped semimetals at 300 K, it had the wrong sign in four, and missed the measured coefficients by 9 to 177 μV/K. In later tests with the DFT code on ScAs and WSi₂, whose bands overlap by over 1 eV, it had the right signs, and missed their small coefficients by up to 7 μV/K. Our only test on a doped crystal whose bands overlap by over 0.1 eV in r²SCAN was Cu₃SbSe₄, which is really a semiconductor, and there it missed measured coefficients by up to 340 μV/K."}, "notes": ["BoltzTraP2 interpolated the bands from 705 k-points that symmetry leaves distinct, and misses further points near the edges by about 3 meV.", "Each mass is that of one parabolic band with as many electrons and the same conductivity or Seebeck coefficient. Those are of the electrons alone, and count the undoped crystal's own among them.", "The values without an axis are for grains of all orientations side by side. In so low a symmetry the axes are the conductivity's principal ones, which are found anew at each doping and temperature.", "While one sign of carrier conducts, the coefficient depends on how the relaxation time changes with energy, and not on its length. The second set of values has scattering in proportion to the density of states, which in doped crystals missed measurements by more, nearly always falling short, and sometimes had the wrong sign. Among undoped semimetals it had the measured sign in CoSi, NbP, NbAs, TaAs and ScAs, but on r²SCAN's bands not in Fe₂VAl.", "Doping only moves the Fermi level in the static crystal's bands, which is crude at 10²¹ per cm³. Phonon drag and polarons are left out, and whether the crystal can be so doped or so heated isn't calculated."], "caution": "Some of these results are doubtful; see the notes after them.", "values": {"net_doping_per_cm3": [1e+18, 1e+19, 1e+20, 1e+21], "seebeck_coefficient_microvolt_per_K": {"300 K": [13, 4, -66, -29], "600 K": [-4, -12, -77, -61], "900 K": [-28, -32, -70, -90]}, "seebeck_coefficient_with_scattering_by_density_of_states_microvolt_per_K": {"300 K": [9, 7, -20, -20], "600 K": [-11, -12, -24, -25], "900 K": [-28, -29, -34, -32]}, "seebeck_coefficient_by_axis_microvolt_per_K": {"best conducting": {"300 K": [22, 16, -84, -35], "600 K": [-28, -37, -104, -66], "900 K": [-54, -59, -97, -92]}, "second": {"300 K": [1, -10, -49, -26], "600 K": [12, 6, -52, -62], "900 K": [-9, -13, -49, -98]}, "third": {"300 K": [19, 11, -41, 33], "600 K": [34, 28, -31, 13], "900 K": [34, 32, 3, -16]}}, "conductivity_over_relaxation_time_1e18_per_ohm_m_s": {"300 K": [6.7, 6.7, 8.8, 59], "600 K": [10, 10, 12, 58], "900 K": [16, 16, 17, 57]}, "conductivity_over_relaxation_time_by_axis_1e18_per_ohm_m_s": {"best conducting": {"300 K": [8.8, 8.6, 14, 120], "600 K": [15, 15, 19, 120], "900 K": [25, 26, 29, 110]}, "second": {"300 K": [8.6, 8.6, 9.7, 50], "600 K": [12, 12, 13, 50], "900 K": [17, 17, 18, 51]}, "third": {"300 K": [2.8, 2.7, 3.2, 8.3], "600 K": [4.1, 4.0, 4.2, 8.4], "900 K": [5.7, 5.7, 5.6, 8.3]}}, "undoped_seebeck_coefficient_microvolt_per_K": {"300 K": 14, "600 K": -3, "900 K": -27}, "undoped_seebeck_coefficient_with_scattering_by_density_of_states_microvolt_per_K": {"300 K": 9, "600 K": -11, "900 K": -28}, "undoped_seebeck_coefficient_by_axis_microvolt_per_K": {"best conducting": {"300 K": 23, "600 K": -27, "900 K": -54}, "second": {"300 K": 3, "600 K": 13, "900 K": -9}, "third": {"300 K": 20, "600 K": 35, "900 K": 35}}, "undoped_conductivity_over_relaxation_time_1e18_per_ohm_m_s": {"300 K": 6.7, "600 K": 10, "900 K": 16}, "undoped_conductivity_over_relaxation_time_by_axis_1e18_per_ohm_m_s": {"best conducting": {"300 K": 8.8, "600 K": 15, "900 K": 25}, "second": {"300 K": 8.6, "600 K": 12, "900 K": 17}, "third": {"300 K": 2.8, "600 K": 4.1, "900 K": 5.7}}, "undoped_carriers_of_each_sign_per_cm3": {"300 K": 3.4e+19, "600 K": 6.7e+19, "900 K": 1.3e+20}, "fermi_level_above_the_conduction_band_bottom_eV": {"300 K": [0.06, 0.07, 0.13, 0.38], "600 K": [0.07, 0.07, 0.12, 0.38], "900 K": [0.08, 0.08, 0.11, 0.36]}, "conductivity_mass_in_electron_masses": {"300 K": [0.39, 0.39, 0.39, 0.48], "600 K": [0.39, 0.39, 0.39, 0.49], "900 K": [0.41, 0.41, 0.42, 0.5]}, "seebeck_mass_in_electron_masses": {"300 K": [0.64, 0.65, 0.82, 0.98], "600 K": [0.84, 0.85, 0.91, 1.0], "900 K": [0.95, 0.95, 0.97, 1.1]}, "highest_power_factor_over_relaxation_time_1e10_W_per_m_K2_s": {"300 K": 9.7, "600 K": 25, "900 K": 46}, "doping_at_that_power_factor_per_cm3": {"300 K": 3e+20, "600 K": 4e+20, "900 K": 1e+21}, "seebeck_coefficient_at_that_power_factor_microvolt_per_K": {"300 K": -70, "600 K": -90, "900 K": -90}, "with_a_coefficient_of_at_least_100_microvolt_per_K": {"highest_power_factor_over_relaxation_time_1e10_W_per_m_K2_s": {"600 K": 23, "900 K": 45}, "doping_at_that_power_factor_per_cm3": {"600 K": 3e+20, "900 K": 7e+20}, "seebeck_coefficient_at_that_power_factor_microvolt_per_K": {"600 K": -101, "900 K": -100}}, "overlap_of_these_bands_eV": 0.15}, "structure": {"cell": {"a": 14.142, "b": 4.037, "c": 8.481, "beta": 115.83}, "sites": [["As", "4i", 0.2816, 0, 0.1531], ["Te", "2a", 0, 0, 0], ["Te", "4i", 0.2174, 0, 0.6366], ["Te", "4i", 0.5132, 0, 0.7489]], "relaxed_in": "r²SCAN+rVV10", "starting_structure": "a calculated one from the Open Quantum Materials Database"}, "ground_state": {"method": "r²SCAN+rVV10", "program": "dft", "energy_above_hull_meV_per_atom": 46, "magnetic_order": "none"}, "notes_on_the_results": {"notes": ["The undoped crystal's own electrons and holes change the coefficient by 10 μV/K or more up to 10²⁰ per cm³ at 300 K, up to 10²⁰ at 600 K and up to 10²⁰ at 900 K, and the second set's often at heavier doping and lower temperature too. Those values, of which some even have their sign reversed, hang on the overlap, and on giving electrons and holes the same relaxation time. r²SCAN can close a real gap. HSE06 gives these bands no gap.", "The bands have an overlap of 0.15 eV, against an overlap of 0.12 eV without spin–orbit coupling. A narrow gap or an overlap can change much with the method, and these results with it.", "Within 0.3 eV of their bottom, the conduction bands have minima at the zone-boundary point k = (1, 0, 0) (one valley) and at Γ (one valley, 0.19 eV higher). Here k is in the reciprocal axes of the conventional cell. Valleys with a barrier of under 15 meV between them count as one.", "If the real crystal has a gap, even HSE06 may leave it too narrow or closed, since the structure was relaxed without one, which can move the bonds that set it.", "The undoped values hang on the overlap, and the coefficient above all on the assumption that electrons and holes have the same relaxation time.", "The highest power factor is sought among the dopings of 10¹⁷ to 10²¹ per cm³ that give the coefficient the carriers' own sign, and leave the Fermi level within 0.5 eV of the overlap. At 900 K it is still rising at one of those limits. At 300, 600 and 900 K its coefficient is under 100 μV/K in size, so the carriers' own conduction of heat would leave a poor thermoelectric.", "The remaining notes are on the crystal's structure and ground state.", "The crystal's relaxation moved far from the starting structure.", "The ground state's bands, in r²SCAN+rVV10, touch or overlap only slightly, and that functional can close a real gap."]}, "run_times": {"this_property": ["r²SCAN single point (7 atoms, 48 k-points): 7 s on 4 vCPUs (AMD EPYC).", "r²SCAN single point (7 atoms, 441 k-points): 11 s on 16 vCPUs (AMD EPYC).", "r²SCAN single point with band energies (7 atoms, 200 k-points, bands at 285 k-points): 14 s on 16 vCPUs (AMD EPYC).", "r²SCAN single point with band energies, 2 runs (7 atoms, 200 k-points): 15 s (bands at 30 k-points) and 16 s (bands at 16 k-points) on 4 vCPUs (AMD EPYC).", "r²SCAN+SOC single point with band energies, 4 runs (7 atoms, 240 k-points): from 27 s (bands at 58 k-points) to 53 s (bands at 263 k-points) on 16 vCPUs (AMD EPYC), summing to 2.7 min.", "BoltzTraP2, band interpolation and Boltzmann transport (7 atoms, 8 bands, 705 irreducible k-points): 27 s on 4 vCPUs (Intel Xeon).", "BoltzTraP2, band interpolation and search for valleys (7 atoms, 8 bands, 705 irreducible k-points): 22 s on 4 vCPUs (Intel Xeon).", "Together these used 56 vCPU-minutes."]}}